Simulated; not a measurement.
{"formula": "BaIrCu2", "space_group": "R-3m", "property": "Bader charges", "method": {"name": "r²SCAN, with Bader's analysis of the density", "program": "our DFT code", "known_error": "In our tests on over 100 crystals, our DFT code's and VASP's mean charges of an element differed by 0.01 e in the median, and by about 0.3 e at most, in perchlorates, where our DFT code's match a calculation with all the electrons."}, "notes": ["A Bader charge is not an oxidation state: in a salt it's usually smaller, and in an alloy it also counts how the atoms share the space.", "Our own script averages the atoms' charges, and gives any maximum of the density on a bond between two like atoms of a non-metal or metalloid to those atoms.", "Electrons between the atoms, as in an electride, count as an atom's unless the density has a maximum there.", "The values leave out spin–orbit coupling."], "values": {"mean_charges_e": {"Ba": 1.27, "Ir": -1.05, "Cu": -0.11}, "mean_basin_volumes_Å3": {"Ba": 27.9, "Ir": 27.3, "Cu": 15.5}}, "structure": {"cell": {"a": 4.297, "c": 16.187}, "sites": [["Ba", "3a", 0, 0, 0], ["Ir", "3b", 0, 0, 0.5], ["Cu", "6c", 0, 0, 0.1854]], "relaxed_in": "r²SCAN", "starting_structure": "a calculated one from the Alexandria database"}, "ground_state": {"method": "r²SCAN", "program": "our DFT code", "energy_above_hull_meV_per_atom": 75, "magnetic_order": "none"}, "run_times": {"this_property": ["Our DFT code, r²SCAN single point with Bader charges (4 atoms, 2,560 k-points): 24 s on 4 vCPUs (AMD EPYC)."]}}